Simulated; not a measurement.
{"formula": "Y2Ti2O7", "space_group": "Fd-3m", "property": "relaxed structure and ground state", "method": {"name": "r²SCAN+D4", "program": "dft", "in_general": "The crystal is relaxed with density functional theory in a plane-wave PAW code, using r²SCAN+D4, with spin. That is r²SCAN, a meta-GGA functional, with the D4 correction for dispersion forces. DFT starts from a learned potential's guess (PET-MAD or PET-OMat) where that lies near the starting structure, and from the starting structure too where the guess goes far. A few collinear magnetic orders are tried wherever a moment survives, and the relaxation keeps the starting symmetry unless such an order lowers it. All this is at 0 K, for perfectly ordered crystals, without zero-point energy, spin–orbit coupling or a Hubbard U. D4 adds an attraction between pairs of atoms, whose strength goes by their elements, their numbers of neighbours and their estimated charges, and a term for triples. For many elements the pairs' strength can change abruptly with the number of neighbours, which put steps of up to 40 meV per atom in the energies of their measured crystals as we scaled the cells. Such steps turned up with Be, Na, Mg, K, Ca, Cr, Mn, Fe, Co, Ni, Rb, Sr, Tc, Ru, Pd, In, Sn, Cs, Ba, Eu, Re, Os, Tl and Pb, though seldom with some of them. Smaller ones, of up to about 7 meV per atom, also turned up with some of the other elements, most often Mo and W."}, "values": {"volume_Å3_per_atom": 11.62, "density_g_per_cm3": 5.01, "formation_energy_eV_per_atom": -3.704, "band_gap_eV": 3.3, "least_direct_gap_eV": 3.32, "magnetic_order": "none"}, "structure": {"origin_choice": 2, "cell": {"a": 10.073}, "sites": [["Y", "16c", 0, 0, 0], ["Ti", "16d", 0.5, 0.5, 0.5], ["O", "8a", 0.125, 0.125, 0.125], ["O", "48f", 0.4203, 0.125, 0.125]], "relaxed_in": "r²SCAN+D4", "starting_structure": "a measured one from the Crystallography Open Database", "before_relaxation": {"space_group": "Fd-3m", "origin_choice": 2, "cell": {"a": 10.099}, "sites": [["Y", "16c", 0, 0, 0], ["Ti", "16d", 0.5, 0.5, 0.5], ["O", "8a", 0.125, 0.125, 0.125], ["O", "48f", 0.4247, 0.125, 0.125]]}}, "measured": ["Measured at 293 K: a = 10.099 Å (Chtoun et al., European Journal of Solid State and Inorganic Chemistry 34, 553, 1997; COD 4030878). The relaxed volume is 0.8% smaller. In the measured cell, the relaxed fractional coordinates put every atom within 0.05 Å of its measured place."], "notes_on_the_results": {"notes": ["Relaxed Y₂Ti₂O₇: space group Fd-3m, 22 atoms in the primitive cell, 11.62 Å³ per atom, 5.01 g/cm³", "Neighbours: Y has 8 O (2 at 2.18 and 6 at 2.47 Å, the nearest two 180° apart). Ti has 6 O at 1.95 Å [TiO₆ octahedron, angles 83 to 97°]. O1 has 4 Y at 2.18 Å. O2 has 2 Ti at 1.95 Å (131° apart) and 2 Y at 2.47 Å. The shortest Y–Y distance is 3.56 Å, Y–Ti 3.56 Å and Ti–Ti 3.56 Å.", "Formation energy: −3.704 eV per atom, from hcp Y (space group P6_3/mmc, ferromagnetic in r²SCAN+D4, unlike the real metal; the moments lower it by about 40 meV per atom), ω-Ti (space group P6/mmm; r²SCAN+D4 puts this form 18 meV per atom lower than hcp Ti) and O₂ molecules.", "Magnetism: no moments survive from a start with parallel spins.", "Band gap (r²SCAN+D4): 3.30 eV, indirect, from X to Γ. The least direct gap is 3.32 eV, at Γ."]}, "run_times": {"this_calculation": ["r²SCAN+D4 single point, 2 runs (22 atoms): 16 s (6×6×6 k-mesh) and 25 s (4×4×4 k-mesh, spin-polarised) on 4 vCPUs.", "r²SCAN+D4 relaxation (22 atoms, 4×4×4 k-mesh, 4 steps): 27 s on 4 vCPUs (AMD EPYC).", "r²SCAN+D4 single point with band energies, 2 runs (22 atoms, 4×4×4 k-mesh): 11 s (bands at 20 k-points) and 12 s (bands at 5 k-points) on 4 vCPUs.", "Together these used 6.1 vCPU-minutes."]}}